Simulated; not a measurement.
{"title": "Electromigration: the electrons' wind on dissolved In as it jumps into a vacancy of W", "method": "Plane-wave PAW DFT, at 570 eV with a Fermi–Dirac smearing of 0.1 eV and no spin–orbit coupling, in a cell of 64 sites at the cold lattice. r²SCAN relaxed this named jump's ends, from shaken starts, and its path, by a nudged elastic band of five images, and searched its start and top for lower electronic states. Other routes through the crystal weren't searched here. On a spline through that band, and with no further relaxation, 7 images (half of them by symmetry) gave self-consistent Hamiltonians on 5×5×5 k-points, which the program projected on s, p and d orbitals on 2×2×2. The highest energy is that of a parabola through the top three. The wind is from our own script, and not from that program. It sets each Hamiltonian into the infinite crystal, solves for the scattered waves at the Fermi level (broadened by 0.06 eV) to all orders, fills them as a current would with one relaxation time for all, and sums their work on the atom and its yielding neighbours. Between images it interpolates the Hamiltonians by a cubic, and takes more points of that wherever the force peaks. PBEsol, RPBE and LAK take the same path, scaled to each one's own volume of the crystal, and start from the same spin state. This is a jump in the bulk, whereas atoms in a thin line mostly move along its boundaries and faces. LAK's energies aren't given.", "our tests": "From cells of 64 sites to ones of 108 or 125, r²SCAN's K changed by 1 to 11% for the own atoms of Al, Cu and Mo, by 9 µΩ·cm (over half of a value near zero) for Rh's, and by 40% for Ni in NiAl. From about 100 sites to twice as many, it changed by 7% for that jump and by 4% for one of Al in CuAl2. Twice as many images changed it by 2% or less for Mn in Cu and Nb in Al3Nb, by 3 and 12 µΩ·cm (17% and nearly all, of values near zero) for Ir in IrAl and Rh in RhSi, and by 6 to 48% for Co in Cu, Rh, Ir, W and Co2Si, whose electronic state seems to switch on the way. A band of 11 images changed it by at most 5% in five crooked jumps, and twice the broadening raised Mo's by 11%. On unrelaxed jumps in PBEsol, a rough second route through the program's own linear response gave the force at the top within about 15% in Cu and Al and 35% in Mo. The single relaxation time is untested, and matters most where electrons and holes nearly cancel.", "lab check": "This method missed its lab check. Against 14 firmly measured effective charges times resistivities, nearly all in noble or simple metals, the main method had the wrong sign in 1 (sodium, whose cold cell distorted), and erred by a factor of 1.7 on average, with a wrong sign counted as tenfold. Against 14 less certain ones it had the wrong sign in 4, and the factor was 3.3. In transition metals its sign was wrong in 3 of 4. Most measurements include the direct force, and laboratories differ severalfold. We found none for Ru, Mo, Rh, Ir, W or a compound.", "host": {"formula": "W", "structure": "bcc", "space group": "Im-3m (229)", "a, b and c in r²SCAN, Å": [3.169, 3.169, 3.169]}, "jump": {"sites": "from the W site to another", "length, Å": 2.74, "in units of a, b and c": [0.5, 0.5, 0.5]}, "result": {"about": "K is the current's work over the whole jump, divided by the jump's length, the charge e and the current density. It's negative where the atom is pushed along the electrons' flow, towards the anode, and K over the metal's resistivity is the wind's part of this jump's effective charge Z*. The field's direct force isn't in it. An element's measured Z* combines all the jumps that carry it through the crystal, and a solute's also has the flow of vacancies around it.", "the wind's coefficient K, in µΩ·cm, for a current along the jump": {"r²SCAN": 16, "PBEsol": 23, "RPBE": 20, "LAK": 7}, "K with the Fermi level 0.05 eV lower and higher, in r²SCAN": [12, 21], "direction": "The direction is uncertain, as a value lies within 20 µΩ·cm of zero or changes sign with the Fermi level. K's real sign may be the opposite, since this method often had the wrong sign against the few, uncertain measurements in transition metals.", "the size of its mean force at 10 MA/cm², in r²SCAN, eV/µm": 0.016, "the highest energy over the start, with no current, eV": {"r²SCAN": 0.52, "PBEsol": 0.44, "RPBE": 0.39}, "rates": {"about": "The common logarithm of (kT/h) exp(−E/kT), per second, for this jump once the vacancy is there, with the highest energy as E. The prefactor is assumed, so it may be a power of ten or two off. In our tests, larger cells changed such barriers by up to 7%, or by up to about 2.5 powers of ten at 105 °C.", "105 °C": {"r²SCAN": 6.0, "PBEsol": 7.0, "RPBE": 7.7}, "400 °C": {"r²SCAN": 9.3, "PBEsol": 9.9, "RPBE": 10.2}}}, "along the path, in r²SCAN": {"the atom's progress along the jump at each image, Å": [0.29, 0.64, 1.01, 1.37, 1.74, 2.1, 2.46], "energy at each image, eV": [0.0, 0.16, 0.42, 0.52, 0.42, 0.16, 0.0], "K in each stretch between images, µΩ·cm": [8, 15, 40, 39, 15, 8], "its nearest atoms in r²SCAN, Å": {"at the start": ["3 W at 2.75", "3 W at 2.87", "2 W at 3.00", "1 W at 3.01", "1 W at 3.05"], "at the top": ["6 W at 2.72"]}, "the whole defect's resistivity, µΩ·cm per at.%": {"by our script, with Ziman's formula, along the jump": {"at the start": 18.1, "at the middle image": 17.9}}}, "series": ["The electrons' wind on dissolved In in conductors for wiring", "The electrons' wind on atoms that jump 2.74 Å into a vacancy of W"], "structures, in r²SCAN": {"crystal": {"primitive vectors, Å": [[-1.5845, 1.5845, 1.5845], [1.5845, -1.5845, 1.5845], [1.5845, 1.5845, -1.5845]], "atoms, Å": ["W 0 0 0"], "supercell, in primitive vectors": [[4, 0, 0], [0, 4, 0], [0, 0, 4]]}, "the jump's two sites, Å": [[0.0, 0.0, 0.0], [1.5845, 1.5845, 1.5845]], "the atom and its nearest at the start, from its first site": ["In 0.165 0.165 0.164", "W -1.64 1.634 1.633", "W 1.634 1.635 -1.64", "W 1.636 -1.64 1.635", "W 1.605 -1.587 -1.587", "W -1.587 -1.587 1.606", "W -1.589 1.605 -1.588", "W 3.161 0.009 0.01", "W 0.01 0.008 3.161", "W 0.007 3.162 0.007", "W -1.596 -1.597 -1.596", "W -0.002 -0.002 -3.146", "W -3.147 -0.001 -0.002", "W -0.002 -3.147 -0.001", "W 3.147 3.147 0.012", "W 0.012 3.147 3.147", "W 3.149 0.012 3.149"], "the atom and its nearest at the top, from its first site": ["In 0.792 0.792 0.792", "W 3.241 -0.039 -0.038", "W -1.656 1.624 1.623", "W 1.624 1.624 -1.657", "W -0.039 -0.04 3.241", "W 1.627 -1.657 1.625", "W -0.042 3.241 -0.041", "W -1.555 -1.555 1.574", "W 3.139 3.14 0.011", "W 1.573 -1.556 -1.555", "W 0.011 3.14 3.14", "W -1.557 1.574 -1.557", "W 3.142 0.011 3.142", "W -0.001 -3.143 0", "W -3.143 -0.001 -0.001", "W 4.727 1.585 1.586", "W 1.586 4.727 1.585", "W 1.586 1.585 4.728", "W -0.002 -0.001 -3.143", "W 3.161 3.16 3.161", "W -1.576 -1.576 -1.576"]}, "run_times": ["r²SCAN relaxation of the perfect crystal (1 atoms): 5 s on 8 vCPUs (AMD EPYC).", "r²SCAN relaxations and nudged elastic band in the DFT code (63 atoms): 4,882 s on 16 vCPUs (Intel Xeon 6975P-C).", "r²SCAN single points along a jump, with their models in local orbitals, in the DFT code (63 atoms): 765 s on 16 vCPUs (AMD EPYC).", "PBEsol stresses of the perfect crystal, for its volume, in the DFT code (1 atoms): 7 s on 8 vCPUs (AMD EPYC).", "PBEsol single points along a jump, with their models in local orbitals, in the DFT code (63 atoms): 1,093 s on 16 vCPUs (Intel Xeon).", "RPBE stresses of the perfect crystal, for its volume, in the DFT code (1 atoms): 7 s on 8 vCPUs (AMD EPYC).", "RPBE single points along a jump, with their models in local orbitals, in the DFT code (63 atoms): 957 s on 16 vCPUs (AMD EPYC 9755).", "LAK stresses of the perfect crystal, for its volume, in the DFT code (1 atoms): 7 s on 8 vCPUs (AMD EPYC).", "LAK single points along a jump, with their models in local orbitals, in the DFT code (63 atoms): 887 s on 16 vCPUs (AMD EPYC 9755).", "r²SCAN residual resistivity in the DFT code (63 atoms): 124 s on 16 vCPUs (Intel Xeon)."]}